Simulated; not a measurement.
{"formula": "MnFe2B4", "space_group": "Immm", "property": "surface energy and work function", "of": {"face": "(1 1 2)", "termination": "B, with FeB at 0.17 Å beneath it as cut"}, "method": {"name": "r²SCAN on a slab", "program": "dft", "known_error": "In our r²SCAN tests on four faces of Fe and Ni, work functions were 0.25 to 1.0 eV too low, and Fe's mean surface energy matched measurement; other magnets' are untested."}, "notes": ["The slab was started in the crystal's magnetic order, and no other was tried at the face.", "The surface stress is rough: in our test on one face of a metal, it went from 0.8 to 1.9 N/m with the mesh and the thickness.", "The moments are sizes, for each element's outermost atoms, however deep those lie. Each is within a sphere whose radius is about 0.4 of its atom's shortest bond, so a change in that bond at the face changes the value by that alone.", "The slab is bare and stoichiometric. A learned potential (PET-OMat) chose its cut and starting positions, from which r²SCAN relaxed it. A reconstruction may have been missed, and no other thickness was tried.", "The remaining notes are on the crystal's structure and ground state.", "r²SCAN puts the magnetic metals Cr, Fe and Co too low in energy beside many of their compounds, so one that has been made can seem unstable, most of all where that element is among its competing phases.", "r²SCAN can give a metal moments that are too large, or that the real one lacks, and can choose the wrong order."], "caution": "The crystal's structure or ground state is in some doubt; see the notes after the results.", "structure": {"cell": {"a": 2.916, "b": 2.962, "c": 12.841}, "sites": [["Mn", "2a", 0, 0, 0], ["Fe", "4j", 0.5, 0, 0.3146], ["B", "4i", 0, 0, 0.4327], ["B", "4j", 0.5, 0, 0.1422]], "relaxed_in": "r²SCAN", "starting_structure": "a calculated one from the Alexandria database", "slab": {"atoms": 84, "thickness_A": 11.8, "surface_cell": {"a": 7.93, "b": 7.94, "gamma": 116.8}}}, "values": {"surface_energy_J_per_m2": 1.98, "work_function_eV": 5.02, "tensile_surface_stress_averaged_over_directions_N_per_m": 3.9, "outer_atoms_move_out_from_slab_middle_A": {"B": -0.06}, "moment_within_spheres_of_topmost_atoms_μB": {"Fe": 2.41, "Mn": 2.93}, "their_moment_within_spheres_in_the_crystal_μB": {"Fe": 2.06, "Mn": 2.41}}, "ground_state": {"method": "r²SCAN", "program": "dft", "energy_above_hull_meV_per_atom": 31, "magnetic_order": "antiferromagnetic"}, "notes_on_the_results": {"notes": ["The cut breaks 21.4 Fe–B (2.11 to 2.16 Å), 21.4 Mn–B (2.25 to 2.34 Å), 14.2 Fe–Fe (2.63 to 2.92 Å), 7.1 B–B (1.77 Å), 7.1 Mn–Fe (2.80 Å) and 7.1 Mn–Mn (2.92 to 2.96 Å) bonds per nm², for the two new faces together.", "The remaining notes are on the crystal's structure and ground state.", "In its magnetic order, a distortion strains the crystal by up to 0.3% and shifts atoms by up to 0.03 Å, which is averaged out in the structure that is given."]}, "run_times": {"this_property": ["The learned potential PET-OMat, first guess at the structure, which DFT may not use (14 atoms): 10 s on 4 vCPUs (AMD EPYC).", "The learned potential PET-OMat, screening and relaxations of candidate slabs, 4 runs: from 60 s (at most 96 atoms, 1 face) to 2.9 min (at most 96 atoms, 11 faces) on 16 vCPUs (AMD EPYC), summing to 7.5 min.", "r²SCAN relaxation in a fixed cell (84 atoms, 25 k-points, spin-polarised, cell with vacuum, 6 steps): 2.4 min on 16 vCPUs (Intel Xeon).", "r²SCAN single point, 2 runs (spin-polarised): 68 s (14 atoms, 1,617 k-points) and 3.6 min (84 atoms, 49 k-points, cell with vacuum) on 16 vCPUs.", "r²SCAN relaxation in a fixed cell, 3 runs (spin-polarised, cell with vacuum): from 36 s (28 atoms, 91 k-points, 5 steps) to 4.9 min (56 atoms, 42 k-points, 9 steps) on 16 vCPUs, summing to 7.2 min.", "r²SCAN single point, 5 runs (spin-polarised): from 35 s (28 atoms, 190 k-points, cell with vacuum) to 11 min (56 atoms, 90 k-points, cell with vacuum) on 16 vCPUs, summing to 20 min.", "Together these used 11 vCPU-hours.", "These runs were for 4 cuts of its faces together."]}}